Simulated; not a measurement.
{"formula": "BiAuOTe", "space_group": "P4/nmm", "property": "band gap under pressure", "method": {"name": "r²SCAN, from cells of slightly less and more volume with the shape and atoms relaxed, at 0 K", "program": "dft", "known_error": "In our tests of r²SCAN on nine mostly stiff crystals without moments, the gap's dE/d ln V was on average 1.0 eV from the measured one and its dE/dP 7 meV per GPa, though a soft crystal's error per GPa can be many times that."}, "notes": ["The remaining notes are on the crystal's structure and ground state.", "The ground state's two gaps alone don't show whether spin–orbit coupling has inverted the bands.", "Without spin–orbit coupling, the gap in r²SCAN of a compound of Pb, Bi or Po can be far wider than the real one, as it is in PbTe and Bi₂Te₃.", "With spin–orbit coupling a gap in r²SCAN is usually too narrow, unless the bands are inverted, so it needn't be nearer the real one than the gap without."], "caution": "Some of these results are doubtful; see the notes after them.", "structure": {"origin_choice": 2, "cell": {"a": 4.054, "c": 10.251}, "sites": [["Bi", "2c", 0.25, 0.25, 0.3812], ["Au", "2a", 0.75, 0.25, 0], ["O", "2b", 0.75, 0.25, 0.5], ["Te", "2c", 0.25, 0.25, 0.795]], "relaxed_in": "r²SCAN", "starting_structure": "a calculated one from the Open Quantum Materials Database"}, "values": {"gap_slope_with_pressure_meV_per_GPa": 56.1, "gap_slope_with_log_volume_eV": -4.34, "least_direct_gap_slope_with_log_volume_eV": -4.92, "hydrostatic_bulk_modulus_GPa": 77.5}, "ground_state": {"method": "r²SCAN", "program": "dft", "energy_above_hull_meV_per_atom": 99, "band_gap_eV": 0.25, "band_gap_with_spin_orbit_eV": 0.11, "magnetic_order": "none"}, "notes_on_the_results": {"notes": ["With 1% less and more volume (steps of 0.01 in ln V), and the shape and atoms relaxed, the pressure changes by +0.80 and −0.75 GPa, which is a bulk modulus of 77.5 GPa. Each 1% of volume changes a by 0.25% and c by 0.50%.", "The r²SCAN gap changes by +43 meV when squeezed and by −44 meV when stretched, so dE/d ln V is −4.34 eV and dE/dP is 56.1 meV per GPa.", "The least direct gap changes by +48 meV when squeezed and by −50 meV when stretched, so its dE/d ln V is −4.92 eV and its dE/dP is 63.5 meV per GPa.", "Spin–orbit coupling more than halves the gap in r²SCAN, so these values, which leave it out, may be far off."]}, "run_times": {"this_property": ["r²SCAN relaxation in a fixed cell, 7 runs (8 atoms, 256 k-points): from 16 s (1 step) to 35 s (3 steps) on 4 vCPUs (Intel Xeon), summing to 3.1 min.", "r²SCAN single point with band energies, 2 runs (8 atoms, 128 k-points, bands at 103 k-points): 26 s each on 4 vCPUs (Intel Xeon).", "Together these used 16 vCPU-minutes."]}}